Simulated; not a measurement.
{"formula": "CaSc2S4", "space_group": "Pnma", "property": "orbital make-up of the electronic states", "method": {"name": "r²SCAN, with Löwdin's projections of the states", "program": "our DFT code", "known_error": "In our tests on 61 crystals, our DFT code and VASP agreed within 0.05 eV on a centre and 1 point on a share nine times in ten, but another choice of orbitals often changes a share by 10 to 60% of itself, and typically moves a centre by 0.1 eV, or by 0.3 for an early metal's d and 0.7 for a metal's p."}, "notes": ["Our DFT code projects the states on free atoms' orbitals, made orthogonal by Löwdin's method, and our own script averages over energy, so counts and shares are approximate.", "A shell's centre is the mean energy of the middle 80% of its filled states, over all its element's atoms, and its marks are the means around their 10% and 90% points. Its count includes its share of the bonds, so a formally empty shell has one too.", "Energies are from the valence-band top, and states are counted down to −17 eV. A shell may have gaps between its marks, so its centre is a mean and needn't be a level. Weight in a distant band can pull a mark far out, and the centre too.", "The shares of the highest filled and the lowest empty state are means over any states that are degenerate with them. Those within 0.3 eV can differ, since a flatter band nearby can outweigh that state.", "The rest of the states lies in shells that aren't named, such as most elements' outer s, or in no orbital, as between the atoms. Most metals' empty p shells aren't projected on, so their neighbours' counts and shares take in part of that weight.", "The empty d shell of Ca is projected on for the shares, and not for the counts.", "The d shells of Ca and Sc are wide enough to take in part of the neighbours' states, so their weight in the filled states can be too high.", "The remaining notes are on the crystal's structure and ground state.", "The gap in r²SCAN is typically 20 to 30% too narrow, by our tests."], "values": {"filled_shells": {"Sc 3d": {"electrons_per_atom": 1.6, "centre_eV": null, "lower_mark_eV": null, "upper_mark_eV": -1.2}, "S 3p": {"electrons_per_atom": 5.0, "centre_eV": -2.26, "lower_mark_eV": -3.8, "upper_mark_eV": -0.9}}, "shares_within_0.3_eV_of_the_valence_band_top_percent": {"S 3p": 93, "Sc 3d": 4, "Ca 3d": 1, "the rest": 2}, "shares_within_0.3_eV_of_the_conduction_band_bottom_percent": {"Sc 3d": 72, "Ca 3d": 14, "S 3p": 6, "the rest": 8}, "shares_of_the_highest_filled_state_percent": {"S 3p": 95, "Sc 3d": 3, "the rest": 2}, "shares_of_the_lowest_empty_state_percent": {"Sc 3d": 70, "Ca 3d": 17, "S 3p": 4, "the rest": 9}}, "structure": {"cell": {"a": 11.541, "b": 3.735, "c": 13.491}, "sites": [["Ca", "4c", 0.2399, 0.25, 0.1668], ["Sc", "4c", 0.0574, 0.25, 0.3879], ["Sc", "4c", 0.0857, 0.25, 0.9033], ["S", "4c", 0.0916, 0.25, 0.5748], ["S", "4c", 0.298, 0.25, 0.831], ["S", "4c", 0.3747, 0.25, 0.533], ["S", "4c", 0.4668, 0.25, 0.285]], "relaxed_in": "r²SCAN", "starting_structure": "a measured one from the Crystallography Open Database"}, "ground_state": {"method": "r²SCAN", "program": "our DFT code", "energy_above_hull_meV_per_atom": 0, "magnetic_order": "none"}, "notes_on_the_results": {"notes": ["Part of Sc 3d lies far down, among the s bands, which pull its lower mark down to −9.3 eV, and can pull its centre too, which comes out at −2.84 eV, so neither is given as a value."]}, "run_times": {"this_property": ["Our DFT code, r²SCAN single point with density of states, 2 runs (28 atoms, 63 k-points, 375-point k-mesh for the density of states): 59 to 60 s each on 16 vCPUs (AMD EPYC).", "Of these, the runs added for the analysis of the shells (methods run: r²SCAN) used 16 vCPU-minutes.", "Of these, the runs added for the analysis of the band edges (methods run: r²SCAN) used 16 vCPU-minutes.", "A calculation may also rest on runs that weren't added for it."]}}